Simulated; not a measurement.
{"formula": "Yb7Co4InGe12", "space_group": "P4/m", "property": "orbital make-up of the electronic states", "method": {"name": "r²SCAN, with Löwdin's projections of the states", "program": "our DFT code", "known_error": "In our tests on 61 crystals, our DFT code and VASP agreed within 0.05 eV on a centre and 1 point on a share nine times in ten, but another choice of orbitals often changes a share by 10 to 60% of itself, and typically moves a centre by 0.1 eV, or by 0.3 for an early metal's d and 0.7 for a metal's p."}, "notes": ["Our DFT code projects the states on free atoms' orbitals, made orthogonal by Löwdin's method, and our own script averages over energy, so counts and shares are approximate.", "A shell's centre is the mean energy of the middle 80% of its filled states, over all its element's atoms, and its marks are the means around their 10% and 90% points. Its count includes its share of the bonds, so a formally empty shell has one too.", "Energies are from the Fermi level, and states are counted down to −12 eV, or −17 for Yb 5d, In 5s, In 5p, Ge 4s and Ge 4p. A shell may have gaps between its marks, so its centre is a mean and needn't be a level. Weight in a distant band can pull a mark far out, and the centre too.", "Densities of states are of both spins, and are converged to about 5%, except beside narrow peaks and in dips. Those at the Fermi level are averaged over about 0.1 eV, so beside a steep edge they take in its tail.", "The rest of the states lies in shells that aren't named, such as most elements' outer s, or in no orbital, as between the atoms. Most metals' empty p shells aren't projected on, so their neighbours' counts and shares take in part of that weight.", "The d shell of Yb is wide enough to take in part of the neighbours' states, so its weight in the filled states and at the Fermi level can be too high.", "These states are calculated without spin–orbit coupling, which would split In 5p and Yb 4f.", "The remaining notes are on the crystal's structure and ground state.", "r²SCAN binds trivalent Yb too weakly, by about 0.6 eV for each Yb atom beyond its usual error, and divalent YbCl₂ by 0.4, in our tests against measurement. It also puts Yb's filled 4f levels too high, which narrows the gap of a compound of divalent Yb or closes it."], "caution": "The crystal's structure or ground state is in some doubt; see the notes after the results.", "structure": {"cell": {"a": 10.275, "c": 4.199}, "sites": [["Yb", "1a", 0, 0, 0], ["Yb", "2f", 0, 0.5, 0.5], ["Yb", "4k", 0.3244, 0.3275, 0.5], ["Co", "4j", 0.1154, 0.7226, 0], ["In", "1c", 0.5, 0.5, 0], ["Ge", "4j", 0.1142, 0.2856, 0], ["Ge", "4j", 0.211, 0.5148, 0], ["Ge", "4k", 0.0664, 0.805, 0.5]], "relaxed_in": "r²SCAN", "starting_structure": "a measured one from the Crystallography Open Database"}, "values": {"filled_shells": {"Yb 5d": {"electrons_per_atom": 2.0, "centre_eV": -3.97, "lower_mark_eV": -9.8, "upper_mark_eV": -0.6}, "Yb 4f": {"electrons_per_atom": 13.7, "centre_eV": -0.37, "lower_mark_eV": -0.6, "upper_mark_eV": -0.2}, "Co 3d": {"electrons_per_atom": 8.0, "centre_eV": -1.76, "lower_mark_eV": -3.4, "upper_mark_eV": -0.6}, "In 5s": {"electrons_per_atom": 0.9, "centre_eV": -5.83, "lower_mark_eV": -8.9, "upper_mark_eV": -2.6}, "In 5p": {"electrons_per_atom": 1.9, "centre_eV": -2.67, "lower_mark_eV": -7.9, "upper_mark_eV": -0.7}, "Ge 4s": {"electrons_per_atom": 1.3, "centre_eV": -8.68, "lower_mark_eV": -10.9, "upper_mark_eV": -4.3}, "Ge 4p": {"electrons_per_atom": 2.7, "centre_eV": -3.05, "lower_mark_eV": -6.7, "upper_mark_eV": -0.9}}, "states_at_the_fermi_level_per_eV_per_atom": 0.8, "mean_states_per_eV_per_atom_in_ranges_from_the_fermi_level": {"−1.5 to 0 eV": 3.29, "−0.3 to 0 eV": 3.96, "0 to 0.3 eV": 0.7, "0 to 1.5 eV": 0.39}, "shares_at_the_fermi_level_percent": {"Yb 4f": 41, "Co 3d": 21, "Ge 4p": 19, "Yb 5d": 14, "Ge 4s": 2, "In 5p": 1, "the rest": 2}, "states_at_the_fermi_level_per_eV_per_atom_of_its_element": {"Yb 5d": 0.38, "Yb 4f": 1.11, "Co 3d": 0.99, "In 5s": 0.022, "In 5p": 0.22, "Ge 4s": 0.032, "Ge 4p": 0.3}}, "ground_state": {"method": "r²SCAN", "program": "our DFT code", "energy_above_hull_meV_per_atom": 0, "magnetic_order": "none"}, "notes_on_the_results": {"notes": ["Within 1.5 eV of the Fermi level the density of states, per eV and atom and averaged over about 0.1 eV, is highest (13.40) at −0.35 eV. It stays above half of that from −0.47 to −0.23 eV. Within 1.5 eV of the Fermi level it is lowest (0.23) at +0.65 eV.", "The remaining notes are on the crystal's structure and ground state.", "Spin–orbit coupling takes the ground state's density of states at the Fermi level from 0.80 to 1.61 per eV per atom. So large a change may come from a sharp peak, and is then unreliable."]}, "run_times": {"this_property": ["Our DFT code, r²SCAN single point with density of states (24 atoms, 144 k-points, 784-point k-mesh for the density of states): 2.1 min on 16 vCPUs (AMD EPYC)."]}}